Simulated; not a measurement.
{"series": "infrared bands: elimination from an adsorbed fragment, as the face changes (reaction: GeH₃* → GeH* + H₂(g); crystal: Ge; cover of the other sites: H)", "what_changes": "the face", "about": "These values are gathered from the members' own records, and the series may have further members that aren't given here. A pair of members is compared in the methods that have both. The methods disagree on it if two put it in opposite orders, each by more than any stated margin, and it's otherwise too close to tell if one is within that margin. Signs are counted likewise. A percentage is null where the mean size is within the margin. Agreement between methods doesn't show that they're right.", "quantities": [{"quantity": "the harmonic wavenumber of the mean M–H stretch of MH, after the step, in cm⁻¹", "methods_and_checks": ["Plane-wave PAW DFT on slabs in VASP 6.6.1, with each method's force constants at its own minimum, for the atoms around the named group alone. In the quantity's name, M stands for an added group's central atom, A for one of the face's own atoms other than C, N, O or a chalcogen, and Hal for a halogen. A mean is over r²SCAN+rVV10's modes of that motion, by our code's assignment, whatever their phase or intensity, so neither it nor a highest mode need be where a member's band peaks. The other methods' modes are matched to those. Anharmonicity, which these values lack, lowers a stretch of H by about 4%, or more if it's hydrogen-bonded. Against 31 measured bands of groups on semiconductors, r²SCAN+rVV10's wavenumbers (with anharmonicity for stretches of H, and otherwise harmonic) are a median 0.6% off, or 12 cm⁻¹, with 12 too high. 30 are within 6%, and the worst is 7% off. Of 23 differences of 20 cm⁻¹ or more between like bands, 23 have the right sign, and their median error is 30%. That passed our marks, which were a median of 2.5%, nine in ten within 6%, four signs in five, and differences to 50%."], "members": [{"member": "(001)-2×1, at the two atoms of one dimer (Ge–GeH₃ and Ge–H)", "note": "Here it's the mean Ge–H stretch of GeH on two Ge.", "r²SCAN+rVV10": 1812.0, "rev-vdW-DF2": 1710.0, "PBEsol": 1712.0}, {"member": "(110), at two bonded surface atoms (Ge–GeH₃ and Ge–H)", "note": "Here it's the mean Ge–H stretch of GeH on two Ge. Its own record lists a doubt.", "r²SCAN+rVV10": 1912.0, "rev-vdW-DF2": 1812.0, "PBEsol": 1810.0}], "agreement": {"margin": 10.0, "all methods": {"on_each_member's_sign": {"agree": 2, "disagree": 0}, "on_each_pair's_order": {"agree": 1, "disagree": 0}}, "rev-vdW-DF2 against r²SCAN+rVV10": {"on_each_member's_sign": {"agree": 2, "disagree": 0}, "on_each_pair's_order": {"agree": 1, "disagree": 0}, "mean_difference": -101.0, "mean_absolute_difference_as_percent_of_the_mean_size": 5.4, "mean_absolute_difference_in_changes_between_members_as_percent_of_their_mean_size": 2.0}, "PBEsol against r²SCAN+rVV10": {"on_each_member's_sign": {"agree": 2, "disagree": 0}, "on_each_pair's_order": {"agree": 1, "disagree": 0}, "mean_difference": -101.0, "mean_absolute_difference_as_percent_of_the_mean_size": 5.4, "mean_absolute_difference_in_changes_between_members_as_percent_of_their_mean_size": 2.0}}}]}